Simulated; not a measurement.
{"formula": "Li2CO3", "space_group": "C2/c", "property": "effective masses", "method": {"name": "r²SCAN without spin–orbit coupling or phonons, as the bare bands' conductivity masses, averaged over each edge's carriers at 300 K", "program": "The DFT code and BoltzTraP2 26.3.1", "known_error": "We have no test on bands as narrow as its holes', whose masses depend strongly on the functional, and whose real carriers often hop as small polarons, while in our tests the electrons' masses of 12 semiconductors were 8% off HSE06's."}, "notes": ["A carrier's mass is the harmonic mean over directions.", "The distance to the next band is the least at one k-point, among the states within 0.1 eV of the edge.", "Coordinates of k are in the reciprocal axes of the conventional cell.", "The remaining notes are on the crystal's structure and ground state.", "The gap in r²SCAN is typically 20 to 30% too narrow, by our tests."], "caution": "The crystal's structure or ground state is in some doubt; see the notes after the results.", "structure": {"cell": {"a": 8.313, "b": 4.971, "c": 6.127, "beta": 114.12}, "sites": [["Li", "8f", 0.1971, 0.0523, 0.3368], ["C", "4e", 0, 0.5659, 0.25], ["O", "4e", 0, 0.8219, 0.25], ["O", "8f", 0.1467, 0.4352, 0.3135]], "relaxed_in": "r²SCAN", "starting_structure": "a measured one from the Crystallography Open Database"}, "values": {"electron_mass_mₑ": 1.9, "electron_masses_by_direction_mₑ": {"along b": 1.2, "at 7° from the normal to the ab plane": 1.6, "at 7° from a": 6.8}, "electron_density_of_states_mass_mₑ": 3.2, "effective_density_of_conduction_states_at_300_K_per_cm3": 1.4e+20, "conduction_bottom_at": "near k = (0.18, 0, −0.06)", "distance_to_the_next_conduction_band_eV": 0.65, "hole_mass_mₑ": 7.1, "hole_masses_by_direction_mₑ": {"at 11° from the normal to the bc plane": 2.9, "along b": 19, "at 11° from c": 41}, "hole_density_of_states_mass_mₑ": 16, "effective_density_of_valence_states_at_300_K_per_cm3": 1.7e+21, "valence_top_at": "near k = (0, 0.68, 0)", "distance_to_the_next_valence_band_eV": 0.04}, "ground_state": {"method": "r²SCAN", "program": "dft", "energy_above_hull_meV_per_atom": 0, "magnetic_order": "none"}, "notes_on_the_results": {"notes": ["The remaining notes are on the crystal's structure and ground state.", "Learned potentials relaxed some other structures of this formula and put them higher, and DFT didn't calculate them, so one may still be lower."]}, "run_times": {"this_property": ["r²SCAN single point with band energies, 2 runs (12 atoms, 72 k-points): 3 s (bands at 1 k-point) and 6 s (bands at 140 k-points) on 4 vCPUs (AMD EPYC).", "r²SCAN single point with band energies, 4 runs (12 atoms, 72 k-points): from 5 s (bands at 298 k-points) to 7 s (bands at 320 k-points) on 16 vCPUs (AMD EPYC), summing to 25 s.", "BoltzTraP2, band interpolation and Boltzmann transport (12 atoms, 3 bands, 662 irreducible k-points): 10 s on 4 vCPUs (AMD EPYC).", "Together these used 7.9 vCPU-minutes."]}}